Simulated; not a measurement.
{"formula": "Al2SnO(BO3)2", "space_group": "R32", "property": "spin–orbit splittings at the band edges", "method": {"name": "r²SCAN with spin–orbit coupling", "program": "dft", "known_error": "In our tests on 11 semiconductors with no atom heavier than tellurium, r²SCAN's split-off energies were typically 5% under the measured ones (in Carrier and Wei, arXiv:cond-mat/0403409), while its gaps are usually too narrow, and its spin splittings have had only one test against measurement (Sakano et al., arXiv:1205.3005)."}, "notes": ["The bands, and so the gap, were made self-consistent with spin–orbit coupling, with no atom moved.", "Coordinates of k are in the reciprocal axes of the conventional cell.", "The remaining notes are on the crystal's structure and ground state.", "The gap in r²SCAN is typically 20 to 30% too narrow, by our tests."], "structure": {"cell": {"a": 4.888, "c": 24.153}, "sites": [["Al", "6c", 0, 0, 0.4305], ["Sn", "3a", 0, 0, 0], ["B", "6c", 0, 0, 0.2648], ["O", "3b", 0, 0, 0.5], ["O", "18f", 0.0306, 0.6147, 0.9335]], "relaxed_in": "r²SCAN", "starting_structure": "a calculated one from the Open Quantum Materials Database"}, "values": {"r²SCAN_gap_without_the_coupling_eV": 4.26, "r²SCAN_gap_with_the_coupling_eV": 4.2, "valence_top_at": "near k = (0.21, 0.21, 1.5)", "conduction_bottom_at": "zone-boundary point k = (0.5, 0, 0.5)", "valence_spin_splitting_meV": 3, "conduction_spin_splitting_meV": 0, "conduction_spin_splitting_coefficient_α_eV_Å": "under 0.05"}, "ground_state": {"method": "r²SCAN", "program": "dft", "energy_above_hull_meV_per_atom": 118, "magnetic_order": "none"}, "notes_on_the_results": {"notes": ["Without the coupling, neither edge is a threefold level that lies clear of the other bands, so no split-off energy is given.", "Spins at the valence edge: the band's two branches lie 3.1 meV apart. The edge is a valley away from the k-points at which time reversal makes them meet, so it has no linear coefficient.", "Spins at the conduction edge: the band's two branches lie within 1 meV of each other. Near the zone-boundary point k = (0.5, 0, 0.5) they have no splitting that is linear in k, or one with a coefficient under 0.05 eV Å. The fit gives about 0.039, which is too small to be resolved here."]}, "run_times": {"this_property": ["r²SCAN+SOC single point with band energies (12 atoms, 64 k-points, with a search for the band edges over many further k-points): 21 s on 16 vCPUs (AMD EPYC)."]}}